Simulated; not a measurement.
{"material": "amorphous As₂₈Sb₁₀Te₃₈Se₂₄", "nominal_atomic_percent": {"As": 28.0, "Sb": 10.0, "Se": 24.0, "Te": 38.0}, "how_its_cells_were_made": "A learned potential (a NEP) cooled 6 melts of about 100 atoms (starting temperature 1200 K) at 0.7 K/ps, under 0.3 GPa, and another, PET-MAD, annealed them. VASP, in r²SCAN+rVV10 without spin, then relaxed each glass's atoms and volume at 0 K. The melts were cooled under a load, which was chosen to bring six trial glasses near their measured densities. So fast a quench leaves more disorder than a real glass has, and the composition may really crystallise or unmix.", "cell": "Number 6 of 6. One cell's values scatter about the glass's.", "atoms_in_the_cell": {"As": 28, "Sb": 10, "Se": 24, "Te": 38}, "structure": {"method": "A learned potential's quench, last relaxed in r²SCAN+rVV10 by our DFT code.", "cubic_cell_side_angstrom": 14.669, "positions_angstrom": {"As": [[4.79, 10.96, 10.62], [9.36, 0.27, 0.33], [3.64, 5.18, 10.05], [5.04, 14.2, 5.9], [5.84, 1.47, 2.48], [12.56, 3.35, 8.34], [7.83, 0.28, 12.03], [0.98, 7.99, 1.94], [1.18, 10.87, 0.5], [0.69, 14.52, 14.22], [9.8, 8.4, 6.05], [7.11, 8.87, 8.06], [4.95, 10.33, 14.57], [5.3, 5.87, 8.32], [6.01, 6.74, 14.41], [7.17, 13.49, 8.61], [3.76, 12.66, 9.03], [9.83, 7.19, 0.3], [5.47, 12.24, 7.33], [13.7, 8.84, 4.8], [14.34, 1.69, 11.35], [4.06, 5.69, 13.2], [0.48, 5.09, 6.71], [0.26, 3.9, 8.87], [2.26, 9.56, 13.31], [13.92, 9.09, 10.89], [12.47, 14.65, 6.19], [9.94, 13.73, 2.42]], "Sb": [[6.69, 5.42, 3.57], [11.38, 10.28, 12.3], [11.08, 3.07, 13.45], [9.1, 2.57, 9.68], [2.88, 4.61, 2.46], [6.98, 7.03, 10.06], [1.59, 11.9, 5.76], [10.57, 4.83, 5.76], [13.56, 12.12, 2.3], [10.82, 6.55, 11.21]], "Se": [[7.69, 7.3, 6.24], [9.92, 2.45, 1.1], [12.38, 5.64, 7.47], [11.74, 8.35, 14.07], [10.63, 6.97, 4.28], [1.23, 10.44, 11.33], [13.44, 8.87, 2.37], [3.67, 7.23, 11.39], [9.14, 5.73, 9.36], [9.91, 8.96, 10.62], [11.2, 5.59, 1.46], [9.06, 5.88, 13.08], [8.16, 2.65, 12.18], [5.21, 4.21, 11.63], [1.06, 13.75, 2.84], [13.66, 2.04, 5.62], [14.04, 11.94, 14.13], [2.15, 11.06, 8.17], [9.47, 0.01, 10.3], [11.75, 3.55, 10.6], [1.4, 8.98, 5.21], [2.47, 2.59, 4.1], [2.68, 14.38, 6.1], [5.07, 13.01, 3.75]], "Te": [[12.12, 3.25, 3.96], [8.89, 13.12, 6.55], [2.65, 13.12, 0.89], [9.07, 10.45, 4.52], [3.73, 10.86, 4.2], [4.43, 7.86, 1.52], [9.28, 11.85, 13.43], [1.59, 1.77, 8.11], [6.85, 11.32, 1.65], [13.36, 9.88, 8.42], [6.16, 2.18, 8.74], [3.01, 3.77, 6.34], [12.76, 11.27, 5.21], [6.7, 0.12, 0.39], [1.12, 7.37, 7.89], [4.51, 8.39, 7.96], [10.33, 11.33, 1.3], [1.43, 14.43, 11.69], [13.67, 14.23, 8.54], [4.62, 12.49, 12.82], [0.69, 7.53, 14.01], [5.45, 0.39, 10.76], [6.81, 3.33, 5.53], [7.98, 1.41, 3.98], [12.63, 0.66, 13.05], [2.31, 2.1, 0.01], [6.19, 3.84, 1.3], [4.09, 6.13, 4.6], [12.38, 0.01, 2.32], [6.64, 8.96, 13.12], [10.1, 0.97, 6.85], [0.89, 3.62, 12.84], [7.38, 11.4, 10.29], [0.32, 5.66, 2.95], [6.85, 9.13, 3.3], [13.19, 4.68, 14.52], [14.63, 6.61, 10.42], [11.96, 12.11, 9.23]]}}, "density": {"method": "The volume that VASP's r²SCAN+rVV10 gave after the learned potential's quench.", "known_error": "It was about 4% under the measured density in 32 chalcogenide glasses and films.", "g_per_cm3": 5.29}, "thermal_conductivity": {"method": "Calculated by the harmonic theory of Allen and Feldman, in r²SCAN+rVV10 without spin, by our plane-wave PAW DFT code. That relaxed the cell's atoms again at its volume, to 0.003 eV/Å, and found its force constants by perturbation theory, at 300 eV and Γ. They were interpolated to 4×4×4 wavevectors. The long-ranged forces of the Born charges are left out in this cell, where the filled and empty levels at that k-point, which may be a defect's, lie within 0.5 eV, and the levels there are smeared by 0.05 eV. A mode's diffusivity sums its couplings to the others by the heat flux, and we gave that sum's delta function a Gaussian's standard deviation of 0.31 meV, which is four spacings of the lower half of the modes. The modes have Bose–Einstein statistics, and the structure is frozen at every temperature. Anharmonicity, the long free paths of sound waves, any electrons' heat and a film's interfaces are left out.", "known_error": "It usually reads low, and it failed its check on changes. For about 35 chalcogenide glasses and films at room temperature, it gave a median of about 0.75 of the measured value, and 0.6 to 1.15 for eight in ten. Most bulk selenides read about 0.7, as did Ge₂Sb₂Te₅, the best-measured film, while one laboratory's films and two Te-rich glasses mostly read high. It followed the changes among bulk Ge–Ga–Se glasses, but among like tellurides it did worse than assuming none. Other temperatures are unchecked, and many such glasses soften or crystallise below 600 K.", "at_300_k_w_per_m_k": 0.135, "along_x_y_and_z_at_300_k_w_per_m_k": [0.119, 0.141, 0.145], "by_temperature_w_per_m_k": {"100 K": 0.127, "150 K": 0.132, "200 K": 0.133, "250 K": 0.134, "300 K": 0.135, "400 K": 0.135, "500 K": 0.136, "600 K": 0.136}}, "run_times": ["r²SCAN+rVV10 relaxation, perturbation theory and Allen–Feldman sums in our DFT code (100 atoms): 1,021 s on 16 vCPUs (AMD EPYC)."]}